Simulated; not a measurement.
{"formula": "GeAs4Se8", "space_group": "F-43m", "property": "phonon spectrum", "method": {"name": "harmonic phonons by finite displacements in r²SCAN+rVV10", "program": "The DFT code for the forces and phonopy 4.13 for the interpolation, with our own scripts for the force constants and sums", "known_error": "In our tests of r²SCAN on insulators without moments, the highest optical frequency at Γ, without any longitudinal shift, was typically 1.3% from the measured one (91 crystals) and the entropy at 298 K 1.2% (62), with nine in ten within about 6 and 4%, but one soft polar mode was 30% too low."}, "notes": ["The force constants are from frozen waves at 3 distinct wavevectors, on a superlattice that is at least 15 Å across.", "The LO–TO splitting is from Born charges and ε∞ found by perturbation theory with r²SCAN.", "The optical frequencies at Γ are without the shift of the longitudinal modes.", "The sums over the modes are given whether or not the crystal survives to each temperature, and leave out anharmonicity and thermal expansion.", "An instability between the calculated wavevectors could be missed, as could a weak one to a uniform strain.", "The Debye temperature is that of a Debye spectrum with the same mean frequency, and can lie far from the usual one, which rests on the sound waves."], "caution": "Some of these results are doubtful; see the notes after them.", "structure": {"cell": {"a": 10.975}, "sites": [["Ge", "4a", 0, 0, 0], ["As", "16e", 0.3858, 0.3858, 0.3858], ["Se", "16e", 0.1243, 0.1243, 0.1243], ["Se", "16e", 0.6191, 0.6191, 0.6191]], "relaxed_in": "r²SCAN+rVV10", "starting_structure": "a calculated one from the Open Quantum Materials Database"}, "values": {"has_imaginary_modes": false, "highest_frequency_cm-1": 273, "optical_frequencies_at_gamma_cm-1": [52, 52, 52, 81, 81, 81, 81, 81, 81, 85, 85, 102, 102, 102, 106, 106, 141, 141, 141, 142, 142, 147, 147, 147, 163, 168, 168, 168, 217, 226, 240, 240, 240, 262, 262, 262], "highest_longitudinal_frequency_at_gamma_cm-1": 272, "frequencies_at_zone_boundary_cm-1": {"L": [31, 31, 37, 37, 50, 61, 71, 72, 72, 81, 81, 81, 102, 102, 103, 105, 105, 120, 120, 130, 130, 137, 140, 142, 142, 153, 153, 166, 166, 169, 189, 208, 219, 219, 222, 247, 264, 264, 272], "X": [32, 35, 35, 49, 52, 52, 79, 80, 80, 80, 84, 84, 89, 102, 103, 105, 115, 121, 121, 129, 129, 138, 141, 144, 146, 146, 166, 170, 170, 171, 181, 212, 217, 222, 225, 225, 261, 261, 272]}, "dispersion_cm-1": {"(ζ, 0, 0)": {"ζ = 0": [0, 0, 0, 52, 52, 52, 81, 81, 81, 81, 81, 85, 85, 91, 102, 102, 106, 106, 109, 141, 141, 141, 142, 142, 147, 147, 149, 163, 168, 168, 190, 217, 226, 240, 240, 246, 262, 262, 272], "ζ = 1/2*": [20, 20, 44, 44, 54, 54, 69, 72, 72, 77, 87, 95, 95, 101, 103, 105, 105, 105, 117, 134, 134, 138, 144, 146, 146, 147, 152, 166, 170, 170, 183, 212, 224, 232, 232, 237, 262, 262, 273], "ζ = 1": [32, 35, 35, 49, 52, 52, 79, 80, 80, 80, 84, 84, 89, 102, 103, 105, 115, 121, 121, 129, 129, 138, 141, 144, 146, 146, 166, 170, 170, 171, 181, 212, 217, 222, 225, 225, 261, 261, 272]}, "(ζ, ζ, 0)": {"ζ = 0": [0, 0, 0, 52, 52, 52, 81, 81, 81, 81, 81, 85, 85, 91, 102, 102, 106, 106, 109, 141, 141, 141, 142, 142, 147, 147, 149, 163, 168, 168, 190, 217, 226, 240, 240, 246, 262, 262, 272], "ζ = 1/2*": [27, 30, 43, 44, 47, 58, 65, 72, 75, 78, 81, 95, 100, 102, 103, 104, 107, 115, 118, 131, 132, 139, 141, 143, 147, 149, 151, 165, 168, 172, 185, 208, 220, 222, 226, 240, 263, 264, 272], "ζ = 1": [32, 35, 35, 49, 52, 52, 79, 80, 80, 80, 84, 84, 89, 102, 103, 105, 115, 121, 121, 129, 129, 138, 141, 144, 146, 146, 166, 170, 170, 171, 181, 212, 217, 222, 225, 225, 261, 261, 272]}, "(ζ, ζ, ζ)": {"ζ = 0": [0, 0, 0, 52, 52, 52, 81, 81, 81, 81, 81, 85, 85, 91, 102, 102, 106, 106, 109, 141, 141, 141, 142, 142, 147, 147, 149, 163, 168, 168, 190, 217, 226, 240, 240, 246, 262, 262, 272], "ζ = 1/4*": [12, 12, 44, 48, 48, 51, 72, 74, 74, 83, 83, 90, 97, 97, 104, 104, 104, 108, 108, 136, 136, 140, 142, 142, 144, 149, 149, 166, 168, 168, 190, 212, 224, 231, 231, 247, 263, 263, 272], "ζ = 1/2": [31, 31, 37, 37, 50, 61, 71, 72, 72, 81, 81, 81, 102, 102, 103, 105, 105, 120, 120, 130, 130, 137, 140, 142, 142, 153, 153, 166, 166, 169, 189, 208, 219, 219, 222, 247, 264, 264, 272]}}, "density_of_states": {"bin_width_cm-1": 20, "percent_of_modes": [1, 6, 9, 9, 9, 13, 9, 13, 9, 2, 4, 8, 1, 8]}, "mean_frequency_cm-1": 134, "mean_frequency_by_element_cm-1": {"Ge": 186, "As": 130, "Se": 129}, "debye_temperature_of_the_mean_frequency_K": 256, "widest_gap_cm-1": 16, "branch_groups": [{"branches": 31, "range_cm-1": [0, 191], "kinetic_energy_percent": {"Se": 66, "As": 30}}, {"branches": 5, "range_cm-1": [207, 247], "kinetic_energy_percent": {"As": 51, "Se": 49}}, {"branches": 2, "range_cm-1": [261, 264], "kinetic_energy_percent": {"Ge": 53, "Se": 40}}, {"branches": 1, "range_cm-1": [271, 273], "kinetic_energy_percent": {"Ge": 49, "Se": 41}}], "zero_point_energy_meV_per_atom": 24.8, "vibrational_free_energy_meV_per_atom": {"50 K": 24, "100 K": 18, "200 K": -8, "298 K": -44, "600 K": -200, "1000 K": -466}, "vibrational_entropy_J_per_K_mol_atoms": {"50 K": 6.6, "100 K": 16.6, "200 K": 31.0, "298 K": 40.3, "600 K": 57.4, "1000 K": 70.0}, "isochoric_heat_capacity_J_per_K_mol_atoms": {"50 K": 10.3, "100 K": 18.2, "200 K": 22.8, "298 K": 23.9, "600 K": 24.7, "1000 K": 24.8}, "isochoric_specific_heat_at_298_K_J_per_g_K": 0.31, "mean_on_site_force_constant_N_per_m": {"Ge": 181, "As": 96, "Se": 94}, "rms_displacement_along_one_axis_at_298_K_Å": null, "rms_displacement_along_one_axis_at_0_K_Å": null}, "ground_state": {"method": "r²SCAN+rVV10", "program": "dft", "energy_above_hull_meV_per_atom": 47, "magnetic_order": "none"}, "notes_on_the_results": {"notes": ["No mode is imaginary at the wavevectors that were calculated. Between them the interpolation dips to 5i cm⁻¹ in a few modes, which is probably its own error.", "The zone's boundary is listed only where a wave doubles the cell. The softest mode there has 46% of its kinetic energy on As, 40% on Se and 14% on Ge. Ge moves furthest.", "The displacements are unsettled and may be far off, and the sums at 50 to 200 K are less sure than the rest, since they rest on the longest waves, which the interpolation makes too soft.", "The dispersion's lines are in the reciprocal axes of the conventional cell, and run from Γ up to the wave that doubles the primitive cell. A point with * is interpolated, which is least sure for the lowest branches, and can make a real mode imaginary. At ζ = 0 the longitudinal modes have their shift for that direction. Here the interpolation may well make the lowest modes too soft.", "The remaining notes are on the crystal's structure and ground state.", "At its size, the gap in r²SCAN+rVV10 is typically 20 to 40% too narrow, by our tests, and can be under half the real one."]}, "run_times": {"this_property": ["r²SCAN+rVV10 single point (13 atoms, 6×6×6 k-mesh): 33 s on 4 vCPUs (AMD EPYC).", "r²SCAN+rVV10 single point, 23 runs: from 31 s (13 atoms, 6×6×6 k-mesh) to 2.3 min (26 atoms, 108 k-points) on 16 vCPUs (AMD EPYC), summing to 31 min.", "r²SCAN DFPT permittivity and Born charges with their ground state (13 atoms, 4×4×4 k-mesh, 6×6×6 k-mesh for the density and further k-points of its own for the field's response): 45 s on 16 vCPUs (AMD EPYC).", "phonopy, phonon spectrum and thermal properties from given force constants (13 atoms): 3 s on 4 vCPUs (AMD EPYC).", "phonopy, phonon density of states from given force constants (13 atoms): 2 s on 4 vCPUs (AMD EPYC).", "phonopy, phonon dispersion from given force constants (13 atoms): 2 s on 4 vCPUs (AMD EPYC).", "Together these used 8.4 vCPU-hours."]}}